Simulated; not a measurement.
{"formula": "In2Ta2NbSe6", "space_group": "R32", "property": "orbital make-up of the electronic states", "method": {"name": "r²SCAN, with Löwdin's projections of the states", "program": "our DFT code", "known_error": "In our tests on 61 crystals, our DFT code and VASP agreed within 0.05 eV on a centre and 1 point on a share nine times in ten, but another choice of orbitals often changes a share by 10 to 60% of itself, and typically moves a centre by 0.1 eV, or by 0.3 for an early metal's d and 0.7 for a metal's p."}, "notes": ["Our DFT code projects the states on free atoms' orbitals, made orthogonal by Löwdin's method, and our own script averages over energy, so counts and shares are approximate.", "A shell's centre is the mean energy of the middle 80% of its filled states, over all its element's atoms, and its marks are the means around their 10% and 90% points. Its count includes its share of the bonds, so a formally empty shell has one too.", "Energies are from the Fermi level, and states are counted down to −17 eV. A shell may have gaps between its marks, so its centre is a mean and needn't be a level. Weight in a distant band can pull a mark far out, and the centre too.", "Densities of states are of both spins, and are converged to about 5%, except beside narrow peaks and in dips. Those at the Fermi level are averaged over about 0.1 eV, so beside a steep edge they take in its tail.", "The rest of the states lies in shells that aren't named, such as most elements' outer s, or in no orbital, as between the atoms. Most metals' empty p shells aren't projected on, so their neighbours' counts and shares take in part of that weight.", "These states are calculated without spin–orbit coupling, which would split In 5p, Se 4p and Ta 5d."], "caution": "The crystal's structure or ground state is in some doubt; see the notes after the results.", "values": {"filled_shells": {"In 5s": {"electrons_per_atom": 1.7, "centre_eV": -3.97, "lower_mark_eV": -6.8, "upper_mark_eV": -1.4}, "In 5p": {"electrons_per_atom": 1.1, "centre_eV": null, "lower_mark_eV": null, "upper_mark_eV": -1.1}, "Ta 5d": {"electrons_per_atom": 4.0, "centre_eV": -2.82, "lower_mark_eV": null, "upper_mark_eV": -0.3}, "Nb 4d": {"electrons_per_atom": 4.2, "centre_eV": -2.55, "lower_mark_eV": null, "upper_mark_eV": -0.3}, "Se 4p": {"electrons_per_atom": 4.4, "centre_eV": -3.61, "lower_mark_eV": -5.8, "upper_mark_eV": -1.8}}, "states_at_the_fermi_level_per_eV_per_atom": 0.3, "mean_states_per_eV_per_atom_in_ranges_from_the_fermi_level": {"−1.5 to 0 eV": 0.4, "−0.3 to 0 eV": 0.39, "0 to 0.3 eV": 0.22, "0 to 1.5 eV": 0.2}, "shares_at_the_fermi_level_percent": {"Ta 5d": 48, "Nb 4d": 29, "Se 4p": 13, "In 5p": 5, "In 5s": 1, "the rest": 4}, "states_at_the_fermi_level_per_eV_per_atom_of_its_element": {"In 5s": 0.022, "In 5p": 0.08, "Ta 5d": 0.79, "Nb 4d": 0.94, "Se 4p": 0.072}}, "structure": {"cell": {"a": 6.052, "c": 25.683}, "sites": [["In", "6c", 0, 0, 0.1483], ["Ta", "6c", 0, 0, 0.3331], ["Nb", "3a", 0, 0, 0], ["Se", "18f", 0.0009, 0.3389, 0.0642]], "relaxed_in": "r²SCAN", "starting_structure": "a calculated one, made by putting other elements into a structure from the Materials Project or the Crystallography Open Database and relaxing it with the learned potential PET-OMat"}, "ground_state": {"method": "r²SCAN", "program": "our DFT code", "energy_above_hull_meV_per_atom": 7, "magnetic_order": "none"}, "notes_on_the_results": {"notes": ["Part of In 5p lies far down, among the s bands, which pull its lower mark down to −13.7 eV, and can pull its centre too, which comes out at −4.74 eV, so neither is given as a value.", "Part of Ta 5d lies far down, among the s bands, which pull its lower mark down to −8.5 eV, so that isn't given as a value.", "Part of Nb 4d lies far down, among the s bands, which pull its lower mark down to −8.1 eV, so that isn't given as a value.", "Within 1.5 eV of the Fermi level the density of states, per eV and atom and averaged over about 0.1 eV, is highest (0.78) at −0.45 eV. It stays above half of that from −0.78 to −0.18 eV. Within 1.5 eV of the Fermi level it is lowest (0.007) at +0.85 eV.", "The remaining notes are on the crystal's structure and ground state.", "The crystal's relaxation moved far from the starting structure."]}, "run_times": {"this_property": ["Our DFT code, r²SCAN single point with density of states (11 atoms, 7×7×7 k-mesh, 13×13×13 k-mesh for the density of states): 52 s on 16 vCPUs (AMD EPYC)."]}}